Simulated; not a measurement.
{"formula": "Sr2Pt4Zn3In", "space_group": "P-4m2", "property": "orbital make-up of the electronic states", "method": {"name": "r²SCAN, with Löwdin's projections of the states", "program": "our DFT code", "known_error": "In our tests on 61 crystals, our DFT code and VASP agreed within 0.05 eV on a centre and 1 point on a share nine times in ten, but another choice of orbitals often changes a share by 10 to 60% of itself, and typically moves a centre by 0.1 eV, or by 0.3 for an early metal's d and 0.7 for a metal's p."}, "notes": ["Our DFT code projects the states on free atoms' orbitals, made orthogonal by Löwdin's method, and our own script averages over energy, so counts and shares are approximate.", "A shell's centre is the mean energy of the middle 80% of its filled states, over all its element's atoms, and its marks are the means around their 10% and 90% points. Its count includes its share of the bonds, so a formally empty shell has one too.", "In our tests against measurement (in arXiv:1505.05245 and arXiv:2007.11150), r²SCAN put the d states of Zn and Cd 1.6 to 3.2 eV too high.", "Energies are from the Fermi level, and states are counted down to −12 eV, or −17 for Zn 3d, In 5s and In 5p. A shell may have gaps between its marks, so its centre is a mean and needn't be a level. Weight in a distant band can pull a mark far out, and the centre too.", "Densities of states are of both spins, and are converged to about 5%, except beside narrow peaks and in dips. Those at the Fermi level are averaged over about 0.1 eV, so beside a steep edge they take in its tail.", "The rest of the states lies in shells that aren't named, such as most elements' outer s, or in no orbital, as between the atoms. Most metals' empty p shells aren't projected on, so their neighbours' counts and shares take in part of that weight.", "The empty d shell of Sr is projected on for the shares, and not for the counts.", "The d shell of Sr is wide enough to take in part of the neighbours' states, so its weight at the Fermi level can be too high.", "These states are calculated without spin–orbit coupling, which would split In 5p and Pt 5d."], "values": {"filled_shells": {"Pt 5d": {"electrons_per_atom": 9.4, "centre_eV": -3.11, "lower_mark_eV": -4.9, "upper_mark_eV": -1.9}, "Zn 3d": {"electrons_per_atom": 10.0, "centre_eV": -7.25, "lower_mark_eV": -7.4, "upper_mark_eV": -6.7}, "In 5s": {"electrons_per_atom": 1.5, "centre_eV": -5.84, "lower_mark_eV": -8.4, "upper_mark_eV": -1.2}, "In 5p": {"electrons_per_atom": 2.4, "centre_eV": -3.45, "lower_mark_eV": -6.6, "upper_mark_eV": -0.4}}, "states_at_the_fermi_level_per_eV_per_atom": 0.33, "mean_states_per_eV_per_atom_in_ranges_from_the_fermi_level": {"−1.5 to 0 eV": 0.31, "−0.3 to 0 eV": 0.35, "0 to 0.3 eV": 0.34, "0 to 1.5 eV": 0.44}, "shares_at_the_fermi_level_percent": {"Pt 5d": 20, "Sr 4d": 20, "In 5p": 19, "In 5s": 2, "Zn 3d": 1, "the rest": 38}, "states_at_the_fermi_level_per_eV_per_atom_of_its_element": {"Sr 4d": 0.32, "Pt 5d": 0.17, "Zn 3d": 0.008, "In 5s": 0.081, "In 5p": 0.61}}, "structure": {"cell": {"a": 4.323, "c": 10.825}, "sites": [["Sr", "2g", 0, 0.5, 0.2343], ["Pt", "1a", 0, 0, 0], ["Pt", "1b", 0.5, 0.5, 0], ["Pt", "2g", 0, 0.5, 0.6432], ["Zn", "1c", 0.5, 0.5, 0.5], ["Zn", "2g", 0, 0.5, 0.8759], ["In", "1d", 0, 0, 0.5]], "relaxed_in": "r²SCAN", "starting_structure": "a calculated one from the Alexandria database"}, "ground_state": {"method": "r²SCAN", "program": "our DFT code", "energy_above_hull_meV_per_atom": 30, "magnetic_order": "none"}, "notes_on_the_results": {"notes": ["Within 1.5 eV of the Fermi level the density of states, per eV and atom and averaged over about 0.1 eV, is highest (0.56) at the lower end of that range. Within 1.5 eV of the Fermi level it is lowest (0.24) at −0.40 eV."]}, "run_times": {"this_property": ["Our DFT code, r²SCAN single point with density of states, 2 runs (10 atoms, 256 k-points, 1,350-point k-mesh for the density of states): 33 to 34 s each on 16 vCPUs (AMD EPYC).", "Of these, the runs added for the analysis of the shells (methods run: r²SCAN) used 9.1 vCPU-minutes.", "Of these, the runs added for the analysis of the Fermi level (methods run: r²SCAN) used 8.8 vCPU-minutes.", "A calculation may also rest on runs that weren't added for it."]}}